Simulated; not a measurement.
{"formula": "La2ScP3", "space_group": "P-3m1", "property": "plasma frequency and Fermi velocity", "method": {"name": "r²SCAN", "program": "The DFT code and BoltzTraP2 26.3.1", "known_error": "In our tests on 28 metals, its plasma frequencies missed the measured ones by 13% in the median and were mostly too high, most of all in the magnets Fe and FeSn, at 1.7 and 2.6 times the measured."}, "notes": ["BoltzTraP2 interpolated the bands from 1103 irreducible k-points. The sums over the Fermi surface are at 300 K, without spin–orbit coupling. The plasma frequency is Drude's, unscreened. All electrons are taken to have one mean free path λ, which isn't calculated. Correlations that make electrons heavier are left out."], "caution": "Some of these results are doubtful; see the notes after them.", "values": {"plasma_frequency_eV": 1.02, "rms_fermi_velocity_1e5_m_per_s": 3.98, "resistivity_times_mean_free_path_1e-16_ohm_m2": 197, "lowest_plasma_frequency_eV": 1.0, "highest_plasma_frequency_eV": 1.06, "resistivity_times_mean_free_path_along_best_axis_1e-16_ohm_m2": 187, "resistivity_times_mean_free_path_along_worst_axis_1e-16_ohm_m2": 202}, "structure": {"cell": {"a": 4.125, "c": 10.064}, "sites": [["La", "2d", "1/3", "2/3", 0.3202], ["Sc", "1a", 0, 0, 0], ["P", "1b", 0, 0, 0.5], ["P", "2d", "1/3", "2/3", 0.8583]], "relaxed_in": "r²SCAN", "starting_structure": "a calculated one from the Open Quantum Materials Database"}, "ground_state": {"method": "r²SCAN", "program": "dft", "energy_above_hull_meV_per_atom": 64, "magnetic_order": "none"}, "notes_on_the_results": {"notes": ["The plasma frequency is 1.00 eV in the ab plane and 1.06 along c, with a root mean square of 1.02. On their own k-mesh, these sums have 0.062 states per eV and atom at the Fermi level.", "The resistivity times λ is 202 × 10⁻¹⁶ Ω m² in the ab plane and 187 along c, with a harmonic mean of 197.", "In this method it has few carriers, whose number rests on a slight overlap of the bands, so these figures are only rough."]}, "run_times": {"this_property": ["r²SCAN single point with band energies, 2 runs (6 atoms, 400 k-points): 11 s (bands at 68 k-points) and 14 s (bands at 168 k-points) on 4 vCPUs (AMD EPYC).", "r²SCAN single point with band energies, 5 runs (6 atoms, 400 k-points): from 5 s (bands at 362 k-points) to 12 s (bands at 1,103 k-points) on 16 vCPUs (AMD EPYC), summing to 41 s.", "BoltzTraP2, band interpolation and Boltzmann transport, 4 runs (6 atoms, 4 bands): from 3 s (168 irreducible k-points) to 10 s (1,103 irreducible k-points) on 4 vCPUs (AMD EPYC), summing to 21 s.", "Together these used 14 vCPU-minutes."]}}